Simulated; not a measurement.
{"series": "Crystals in I4/mmm with 1 Hg and 2 X in the primitive cell: Hall coefficients", "what_changes": "the element X, and at times its site or the structure's type", "about": "These values are gathered from the members' own records, and the series may have further members that aren't given here. A pair of members is compared in the methods that have both. The methods disagree on it if two put it in opposite orders, each by more than any stated margin, and it's otherwise too close to tell if one is within that margin. Signs are counted likewise. A percentage is null where the mean size is within the margin. Agreement between methods doesn't show that they're right.", "quantities": [{"quantity": "the mean weak-field Hall coefficient at 295 K, for equal mean free paths, in 1e-10 m³/C", "methods_and_checks": ["Plane-wave PAW DFT, on perfect crystals at zero pressure, some of which may really be disordered, or stable only at another pressure or temperature. The main method is r²SCAN. Every method takes the main one's 0 K lattice. The transport is semiclassical, and the scattering isn't calculated: all states are assumed to have equal paths. The mean is a third of the Hall tensor's trace, and is negative for electrons. Our Hall coefficients missed their lab check, which was fixed beforehand for equal paths. In 15 nonmagnetic compounds at room temperature, two of them silicides and none an aluminide, the main method's differed from the measured ones by a median 59%, with one sign wrong, and 5 of 14 elements' signs were wrong too. For equal times the compounds' differed by 57%, with no sign wrong. With the phonons' own scattering they differed by 39%, with no sign wrong, in the 14 that gave a value. Most of the measurements are of films or were read off figures, and three doubtful ones were left out. Other studies of three of our worst misses, which we looked for only afterwards, differ from those used by up to tenfold and lie nearer to ours, so these figures may overstate our errors up to twofold."], "members": [{"member": "HgCd2 (I4/mmm)", "note": "The mean Hall coefficient's sign depends on the scattering: r²SCAN's for equal paths is the opposite of that for equal times and the phonons' own scattering in r²SCAN and RPBE, and so may be wrong. In r²SCAN its bands' parts of the mean Hall coefficient for equal paths nearly cancel, so unequal scattering could change even its sign.", "r²SCAN": 0.478, "PBEsol": 0.364, "LAK": 0.488, "HSE06": 0.523, "r²SCAN with spin–orbit coupling": 0.835}, {"member": "Ba2Hg (I4/mmm)"}, {"member": "Hf2Hg (I4/mmm)", "note": "In HSE06 the program warned of a possible lower state, with a gap or unpaired spins, though true metals can get that warning too. None was searched for. Its lattice has imaginary harmonic phonons at 295 K in r²SCAN, of up to 0.79i meV. Whether the real crystal keeps this structure wasn't calculated. The mean Hall coefficient's sign depends on the scattering: r²SCAN's for equal paths is the opposite of that for equal times, and so may be wrong.", "r²SCAN": 0.662, "PBEsol": 0.227, "LAK": 0.589, "HSE06": 0.349, "r²SCAN with spin–orbit coupling": 0.898}]}, {"quantity": "the mean weak-field Hall coefficient at 295 K, for equal relaxation times, in 1e-10 m³/C", "methods_and_checks": ["Plane-wave PAW DFT, on perfect crystals at zero pressure, some of which may really be disordered, or stable only at another pressure or temperature. The main method is r²SCAN. Every method takes the main one's 0 K lattice. The transport is semiclassical, and the scattering isn't calculated: all states are assumed to have equal times. The mean is a third of the Hall tensor's trace, and is negative for electrons. Our Hall coefficients missed their lab check, which was fixed beforehand for equal paths. In 15 nonmagnetic compounds at room temperature, two of them silicides and none an aluminide, the main method's differed from the measured ones by a median 59%, with one sign wrong, and 5 of 14 elements' signs were wrong too. For equal times the compounds' differed by 57%, with no sign wrong. With the phonons' own scattering they differed by 39%, with no sign wrong, in the 14 that gave a value. Most of the measurements are of films or were read off figures, and three doubtful ones were left out. Other studies of three of our worst misses, which we looked for only afterwards, differ from those used by up to tenfold and lie nearer to ours, so these figures may overstate our errors up to twofold."], "members": [{"member": "HgCd2 (I4/mmm)", "note": "The mean Hall coefficient's sign depends on the scattering: r²SCAN's for equal paths is the opposite of that for equal times and the phonons' own scattering in r²SCAN and RPBE, and so may be wrong. In r²SCAN its bands' parts of the mean Hall coefficient for equal paths nearly cancel, so unequal scattering could change even its sign.", "r²SCAN": -0.384, "PBEsol": -0.433, "LAK": -0.452, "HSE06": -0.338, "r²SCAN with spin–orbit coupling": -0.752}, {"member": "Ba2Hg (I4/mmm)"}, {"member": "Hf2Hg (I4/mmm)", "note": "In HSE06 the program warned of a possible lower state, with a gap or unpaired spins, though true metals can get that warning too. None was searched for. Its lattice has imaginary harmonic phonons at 295 K in r²SCAN, of up to 0.79i meV. Whether the real crystal keeps this structure wasn't calculated. The mean Hall coefficient's sign depends on the scattering: r²SCAN's for equal paths is the opposite of that for equal times, and so may be wrong.", "r²SCAN": -0.398, "PBEsol": -0.412, "LAK": -0.767, "HSE06": -1.13, "r²SCAN with spin–orbit coupling": -0.793}]}, {"quantity": "the mean weak-field Hall coefficient at 295 K, for the phonons' own scattering, in 1e-10 m³/C", "methods_and_checks": ["Plane-wave PAW DFT, on perfect crystals at zero pressure, some of which may really be disordered, or stable only at another pressure or temperature. The main method is r²SCAN. The linearised Boltzmann equation was solved at 295 K, at each functional's own 0 K lattice and without spin–orbit coupling, with harmonic phonons and their couplings from density-functional perturbation theory. It leaves out thermal expansion, anharmonicity, defects and all other scattering. The mean is a third of the Hall tensor's trace, and is negative for electrons. Our Hall coefficients missed their lab check, which was fixed beforehand for equal paths. In 15 nonmagnetic compounds at room temperature, two of them silicides and none an aluminide, the main method's differed from the measured ones by a median 59%, with one sign wrong, and 5 of 14 elements' signs were wrong too. For equal times the compounds' differed by 57%, with no sign wrong. With the phonons' own scattering they differed by 39%, with no sign wrong, in the 14 that gave a value. Most of the measurements are of films or were read off figures, and three doubtful ones were left out. Other studies of three of our worst misses, which we looked for only afterwards, differ from those used by up to tenfold and lie nearer to ours, so these figures may overstate our errors up to twofold."], "members": [{"member": "HgCd2 (I4/mmm)", "note": "With the phonons' scattering, the methods disagree on the mean Hall coefficient's sign. In RPBE the program warned that its phonons hadn't converged with their meshes.", "r²SCAN": -0.217, "PBEsol": 0.078, "RPBE": -0.676}, {"member": "Ba2Hg (I4/mmm)"}, {"member": "Hf2Hg (I4/mmm)", "note": "In HSE06 the program warned of a possible lower state, with a gap or unpaired spins, though true metals can get that warning too. None was searched for. Its lattice has imaginary harmonic phonons at 295 K in r²SCAN, of up to 0.79i meV. Whether the real crystal keeps this structure wasn't calculated. There's no value in r²SCAN.", "PBEsol": 0.655, "RPBE": 0.93}]}, {"quantity": "the transverse magnetoresistance at 295 K, in 10 T and for a path of 10 nm, in %", "methods_and_checks": ["Plane-wave PAW DFT, on perfect crystals at zero pressure, some of which may really be disordered, or stable only at another pressure or temperature. The main method is r²SCAN. Every method takes the main one's 0 K lattice. The transport is semiclassical, and the scattering isn't calculated: all states are assumed to have equal paths. It's a mean over three axes at right angles, and has no lab check."], "members": [{"member": "HgCd2 (I4/mmm)", "r²SCAN": 2.2, "PBEsol": 2.2, "LAK": 2.3, "HSE06": 2.3, "r²SCAN with spin–orbit coupling": 2.0}, {"member": "Ba2Hg (I4/mmm)"}, {"member": "Hf2Hg (I4/mmm)", "note": "In HSE06 the program warned of a possible lower state, with a gap or unpaired spins, though true metals can get that warning too. None was searched for. Its lattice has imaginary harmonic phonons at 295 K in r²SCAN, of up to 0.79i meV. Whether the real crystal keeps this structure wasn't calculated.", "r²SCAN": 0.79, "PBEsol": 0.68, "LAK": 0.86, "HSE06": 0.85, "r²SCAN with spin–orbit coupling": 0.64}]}]}